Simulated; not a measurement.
{"formula": "Ta3VGa2C2", "space_group": "P3m1", "property": "relaxed structure and formation energy", "method": {"name": "r²SCAN", "program": "dft", "known_error": "On magnetic metals in our tests, it missed measured formation enthalpies by 0.08 eV per atom and volumes by 2% on average. Its competing phases and elements may have used any of our builds. Put on one zero, their energies agreed within 0.13 meV per atom in nine of ten, but about one magnetic run in fifty ended in another state."}, "notes": ["A learned potential took the relaxation's first steps, and DFT finished it. No distortion of lower symmetry was looked for, except any that an order of spins or orbitals brings, so the crystal may be unstable against one.", "The values with spin–orbit coupling rest on a further run, with no atom moved and the spins started along c. All the others leave it out.", "The hull is built from a list of measured and predicted phases of these elements, in the same method. Most of those were relaxed by a learned potential and then loosely by DFT, which in a few left the potential's cell as it was.", "In our tests the cohesive energies of 22 transition metals missed by 0.4 eV per atom on average, and a compound carries its elements' errors in proportion.", "The states at the Fermi level are averaged over about 0.1 eV.", "A label such as Ta1 counts that element's sites, in the structure's order.", "The formation energy is relative to bcc Ta, bcc V, α-Ga and graphite.", "Our list of phases has no other structure of this formula, so none was compared."], "caution": "Some of these results are doubtful; see the notes after them.", "structure": {"cell": {"a": 3.072, "c": 13.34}, "sites": [["Ta", "1a", 0, 0, 0], ["Ta", "1a", 0, 0, 0.3259], ["Ta", "1b", "1/3", "2/3", 0.5133], ["V", "1b", "1/3", "2/3", 0.8289], ["Ga", "1a", 0, 0, 0.6772], ["Ga", "1b", "1/3", "2/3", 0.1631], ["C", "1c", "2/3", "1/3", 0.4197], ["C", "1c", "2/3", "1/3", 0.9057]], "relaxed_in": "r²SCAN", "before_relaxation": {"source": "a calculated one from the Open Quantum Materials Database", "space_group": "P3m1", "cell": {"a": 3.091, "c": 13.416}, "sites": [["Ta", "1a", 0, 0, 0], ["Ta", "1a", 0, 0, 0.3275], ["Ta", "1b", "1/3", "2/3", 0.5132], ["V", "1b", "1/3", "2/3", 0.8304], ["Ga", "1a", 0, 0, 0.6788], ["Ga", "1b", "1/3", "2/3", 0.1636], ["C", "1c", "2/3", "1/3", 0.4202], ["C", "1c", "2/3", "1/3", 0.9069]]}}, "values": {"formation_energy_eV_per_atom": -0.566, "energy_above_hull_meV_per_atom": 16, "cohesive_energy_eV_per_atom": 6.75, "band_gap_eV": 0.0, "states_at_fermi_level_per_eV_per_atom": 0.38, "unenhanced_sommerfeld_coefficient_mJ_per_K2_per_mol_of_atoms": 0.9, "density_g_per_cm3": 11.54, "volume_Å3_per_atom": 13.63, "magnetic_order": "antiferromagnetic", "kind_of_order_is_decided_in_this_method": false, "net_moment_μB_per_formula_unit": 0.0, "formation_energy_with_spin_orbit_eV_per_atom": -0.567, "band_gap_with_spin_orbit_eV": 0.0, "states_at_fermi_level_with_spin_orbit_per_eV_per_atom": 0.4, "dimensions_of_bonding": 3, "is_polar": true, "nearest_neighbours_Å": {"V–C": 2.05, "Ta–C": 2.17, "V–Ga": 2.69, "Ta–Ga": 2.8}, "neighbours": {"Ta1": "3 C at 2.17 Å, 3 Ga at 2.81 Å, 3 V at 2.89 Å and 6 Ta at 3.07 Å", "Ta2 and Ta3": "3 C at 2.17 Å, 3 Ga at 2.80 to 2.82 Å and 9 Ta at 3.06 to 3.07 Å", "V": "3 C at 2.05 Å, 3 Ga at 2.69 Å, 3 Ta at 2.89 Å and 6 V at 3.07 Å", "Ga1": "3 V at 2.69 Å, 3 Ta at 2.82 Å and 6 Ga at 3.07 Å", "Ga2": "6 Ta (3 at 2.80 and 3 at 2.81 Å) and 6 Ga at 3.07 Å [anticuboctahedron]", "C1": "6 Ta at 2.17 Å [CTa₆ octahedron]", "C2": "3 V at 2.05 Å and 3 Ta at 2.17 Å [CV₃Ta₃ octahedron, angles 86 to 97°]"}, "lowest_mixture_of_other_formulas": [{"formula": "Ta3GaC2", "space_group": "P6_3/mmc", "share_of_atoms": 0.589, "formation_energy_eV_per_atom": -0.64, "structure_is_by_analogy": true}, {"formula": "Ta3V2Ga3C", "space_group": "P6_3/mcm", "share_of_atoms": 0.241, "formation_energy_eV_per_atom": -0.511, "structure_is_from": "our own calculations"}, {"formula": "V2GaC", "space_group": "P6_3/mmc", "share_of_atoms": 0.107, "formation_energy_eV_per_atom": -0.586, "structure_is_from": "the Materials Project"}, {"formula": "V2Ga5", "space_group": "P4/mbm", "share_of_atoms": 0.062, "formation_energy_eV_per_atom": -0.305, "structure_is_from": "the Materials Project"}], "energy_above_that_mixture_meV_per_atom": 16}, "notes_on_the_results": {"notes": ["Through its 3 C, Ta1 shares edges with 3 V, and corners with 6 Ta (Ta–C–Ta 90°) and 3 V. Through their 3 C, Ta2 and Ta3 each share edges with 3 Ta, and corners with 9 Ta (Ta–C–Ta 90 to 180°). Through its 3 C, V shares edges with 3 Ta, and corners with 3 Ta and 6 V (V–C–V 97°). That count leaves out Ga.", "The relaxed crystal is itself among the listed phases, one from OQMD.", "The magnetic order is undecided, since the lowest states are too close to rank with confidence. Only some starts reach its moments, and DFT often gives such a metal moments that the real one lacks, so this one's may not be real."]}, "run_times": {"relaxation_and_ground_state": ["The learned potential PET-OMat, first guess at the structure, which DFT may not use (8 atoms): 9 s on 4 vCPUs (AMD EPYC).", "r²SCAN single point, 9 runs: from 8 s (8 atoms, 288 k-points, light settings) to 31 s (16 atoms, 144 k-points, spin-polarised, light settings) on 4 vCPUs (AMD EPYC), summing to 2.4 min.", "r²SCAN single point, 9 runs (spin-polarised): from 13 s (16 atoms, 144 k-points, light settings) to 81 s (32 atoms, 256 k-points) on 16 vCPUs (AMD EPYC), summing to 4.9 min.", "r²SCAN relaxation, 4 runs: from 6 s (8 atoms, 432 k-points, 4 steps) to 3.8 min (32 atoms, 256 k-points, spin-polarised, 4 steps) on 16 vCPUs (AMD EPYC), summing to 5.3 min.", "r²SCAN single point with band energies (32 atoms, 256 k-points, bands at 161 k-points, spin-polarised): 4.2 min on 16 vCPUs (AMD EPYC).", "r²SCAN single point with density of states (32 atoms, 100 k-points, 800-point k-mesh for the density of states, spin-polarised): 2.6 min on 16 vCPUs (AMD EPYC).", "r²SCAN+SOC single point with density of states (32 atoms, 100 k-points, 800-point k-mesh for the density of states): 5.7 min on 16 vCPUs (AMD EPYC).", "Together these used 6.2 vCPU-hours."]}}